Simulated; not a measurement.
{"material": "Pb(001) on MoSi₂(101) (molybdenum disilicide structure)", "family": "metal films on silicides and a germanide", "design": {"metal": "Pb(001)", "substrate": "MoSi2(101)"}, "interface": "Pb(001) on MoSi₂(101) (molybdenum disilicide structure)", "metal_structure": "fcc", "model": "A clean film on a clean face, at 0 K. It is strained to a common cell with at least six of its atoms to a layer, and never to a smaller one or a multiple of that, even where the two lattices match, so it usually meets the face at many different sites. The work of adhesion is the work to part them, or twice the metal's surface energy if that is less. The contact angle follows from it by the Young–Dupré equation.", "method": "r²SCAN+rVV10 with PAW at 450 eV, in the DFT code. The learned potential PET-MAD searched for the face's reconstruction and the film's placing, and DFT relaxed the lowest that it found, with the ceramic's lower half held and the film's outer layers rigid. There is no dipole correction. Each material's crystal and surface energy, and an insulator's band edges, were calculated once beforehand, and aren't among this design's timed runs.", "check_against_measurements": {"summary": "No measurement of wetting was found for these crystals, so the values are unchecked. On insulating oxides and halides, the same method's changes were 0.73 J/m² off, against 0.84 for predicting none.", "properties": {}}, "caution": "Some of these results are doubtful; see the notes after them.", "work_of_adhesion_J_per_m2": 0.93, "work_to_part_J_per_m2": 1.43, "work_to_part_before_sides_relax_J_per_m2": 1.7, "work_to_part_by_PET_MAD_J_per_m2": 1.1, "given_back_as_sides_relax_J_per_m2": {"film": 0.25, "ceramic": 0.02}, "contact_angle_degrees": 0, "metal_surface_energy_J_per_m2": 0.47, "ceramic_surface_energy_mean_of_both_faces_J_per_m2": 2.61, "first_layer_above_highest_ceramic_atom_angstrom": 2.15, "first_layer_to_nearest_ceramic_atom": {"Pb–Si": {"least_angstrom": 2.78, "mean_angstrom": 2.89, "film_atoms": 9, "film_atoms_near_the_least": 9, "near_means_within_angstrom": 0.35}, "Pb–Mo": {"least_angstrom": 2.97, "mean_angstrom": 3.35, "film_atoms": 9, "film_atoms_near_the_least": 4, "near_means_within_angstrom": 0.35}}, "in_the_top_angstrom_of_a_cell_of_the_bare_face": "1 Si and 1 Mo", "area_angstrom2": 107.9, "film_principal_strains": [0.0259, -0.0475], "angle_as_laid_between_film_shortest_in_plane_bond_and_face_shortest_repeat_degrees": 33.4, "k_mesh": [3, 3, 1], "crystals": ["MoSi₂ is indexed in I4/mmm, with a = 3.197 Å, c = 7.811 Å, as DFT relaxed it. It started from the Crystallography Open Database's entry 1010282, which PET-MAD relaxed first."], "structure_relaxed_by_PET_MAD": {"cell_angstrom": [[-10.157, -2.989, 0.0], [5.628, -8.968, 0.0], [0.0, 0.0, 28.708]], "elements": ["Si", "Si", "Si", "Si", "Si", "Si", "Si", "Si", "Mo", "Mo", "Mo", "Mo", "Mo", "Mo", "Mo", "Mo", "Si", "Si", "Si", "Si", "Si", "Si", "Si", "Si", "Si", "Si", "Si", "Si", "Si", "Si", "Si", "Si", "Mo", "Mo", "Mo", "Mo", "Mo", "Mo", "Mo", "Mo", "Si", "Si", "Si", "Si", "Si", "Si", "Si", "Si", "Si", "Si", "Si", "Si", "Si", "Si", "Si", "Si", "Mo", "Mo", "Mo", "Mo", "Mo", "Mo", "Mo", "Mo", "Si", "Si", "Si", "Si", "Si", "Si", "Si", "Si", "Pb", "Pb", "Pb", "Pb", "Pb", "Pb", "Pb", "Pb", "Pb", "Pb", "Pb", "Pb", "Pb", "Pb", "Pb", "Pb", "Pb", "Pb", "Pb", "Pb", "Pb", "Pb", "Pb", "Pb", "Pb", "Pb", "Pb", "Pb", "Pb", "Pb", "Pb", "Pb", "Pb", "Pb", "Pb", "Pb"], "positions_angstrom": [[-2.176, -7.721, 5.5], [-6.689, -7.721, 5.5], [-1.044, -4.731, 5.5], [-5.556, -4.731, 5.5], [0.088, -1.742, 5.5], [-4.424, -1.742, 5.5], [-3.308, -10.71, 5.5], [2.337, -7.721, 5.5], [0.042, -6.853, 6.389], [-4.47, -6.853, 6.389], [1.174, -3.863, 6.389], [-3.338, -3.863, 6.389], [-7.851, -3.863, 6.389], [-2.206, -0.874, 6.389], [-1.09, -9.842, 6.389], [-5.603, -9.842, 6.389], [1.122, -8.97, 7.295], [-3.391, -8.97, 7.295], [2.254, -5.981, 7.295], [-2.259, -5.981, 7.295], [-6.772, -5.981, 7.295], [-1.127, -2.992, 7.295], [-5.639, -2.992, 7.295], [-10.152, -2.992, 7.295], [-1.127, -8.119, 8.276], [-5.64, -8.119, 8.276], [0.005, -5.129, 8.276], [-4.507, -5.129, 8.276], [1.138, -2.14, 8.276], [-3.375, -2.14, 8.276], [-2.259, -11.108, 8.276], [3.386, -8.119, 8.276], [1.132, -7.266, 9.281], [-3.38, -7.266, 9.281], [2.265, -4.276, 9.281], [-2.248, -4.276, 9.281], [-6.761, -4.276, 9.281], [-1.116, -1.287, 9.281], [0.0, -10.255, 9.281], [-4.513, -10.255, 9.281], [-1.138, -6.399, 10.27], [-5.649, -6.392, 10.297], [0.001, -3.414, 10.289], [-4.512, -3.418, 10.313], [-9.03, -3.426, 10.291], [2.24, -9.404, 10.291], [-2.266, -9.397, 10.267], [3.367, -6.403, 10.278], [0.013, -8.545, 11.231], [-4.517, -8.554, 11.214], [1.131, -5.572, 11.257], [-3.365, -5.556, 11.271], [-7.87, -5.558, 11.276], [-2.226, -2.566, 11.275], [-6.745, -2.582, 11.244], [4.513, -8.558, 11.218], [-2.284, -7.706, 12.158], [-6.786, -7.697, 12.185], [-1.124, -4.7, 12.187], [-5.631, -4.683, 12.249], [0.003, -1.689, 12.217], [-4.511, -1.716, 12.23], [-3.417, -10.67, 12.194], [2.23, -7.691, 12.184], [-0.11, -6.834, 13.075], [-4.574, -6.865, 13.052], [1.089, -3.848, 13.079], [-3.377, -3.827, 13.12], [-7.952, -3.822, 13.092], [-2.287, -0.8, 13.085], [-1.166, -9.799, 13.02], [-5.715, -9.824, 13.013], [-6.737, -8.292, 15.238], [-8.915, -10.784, 15.324], [-13.126, -11.658, 14.916], [-8.606, -5.505, 15.596], [-11.27, -7.788, 15.217], [-14.65, -8.402, 15.449], [-4.678, -11.704, 14.953], [-13.188, -4.931, 15.623], [-16.338, -5.662, 15.097], [-4.458, -8.977, 17.973], [-6.924, -11.239, 18.075], [-9.934, -12.891, 18.04], [-6.364, -6.078, 18.098], [-8.981, -8.343, 17.964], [-11.827, -10.042, 17.767], [-8.192, -2.92, 18.009], [-10.76, -5.238, 18.066], [-13.636, -7.064, 18.298], [-6.696, -8.553, 20.731], [-9.457, -10.546, 20.731], [-12.217, -12.539, 20.731], [-8.572, -5.564, 20.731], [-11.333, -7.557, 20.731], [-14.093, -9.55, 20.731], [-4.82, -11.543, 20.731], [-13.209, -4.567, 20.731], [-15.969, -6.56, 20.731], [-4.378, -9.051, 23.208], [-7.138, -11.044, 23.208], [-9.899, -13.037, 23.208], [-6.254, -6.062, 23.208], [-9.014, -8.055, 23.208], [-11.775, -10.048, 23.208], [-8.13, -3.072, 23.208], [-10.891, -5.065, 23.208], [-13.651, -7.058, 23.208]]}, "structure_relaxed_by_DFT": {"cell_angstrom": [[-10.157, -2.989, 0.0], [5.628, -8.968, 0.0], [0.0, 0.0, 28.708]], "elements": ["Si", "Si", "Si", "Si", "Si", "Si", "Si", "Si", "Mo", "Mo", "Mo", "Mo", "Mo", "Mo", "Mo", "Mo", "Si", "Si", "Si", "Si", "Si", "Si", "Si", "Si", "Si", "Si", "Si", "Si", "Si", "Si", "Si", "Si", "Mo", "Mo", "Mo", "Mo", "Mo", "Mo", "Mo", "Mo", "Si", "Si", "Si", "Si", "Si", "Si", "Si", "Si", "Si", "Si", "Si", "Si", "Si", "Si", "Si", "Si", "Mo", "Mo", "Mo", "Mo", "Mo", "Mo", "Mo", "Mo", "Si", "Si", "Si", "Si", "Si", "Si", "Si", "Si", "Pb", "Pb", "Pb", "Pb", "Pb", "Pb", "Pb", "Pb", "Pb", "Pb", "Pb", "Pb", "Pb", "Pb", "Pb", "Pb", "Pb", "Pb", "Pb", "Pb", "Pb", "Pb", "Pb", "Pb", "Pb", "Pb", "Pb", "Pb", "Pb", "Pb", "Pb", "Pb", "Pb", "Pb", "Pb", "Pb"], "positions_angstrom": [[-2.176, -7.721, 5.5], [-6.689, -7.721, 5.5], [-1.044, -4.731, 5.5], [-5.556, -4.731, 5.5], [0.088, -1.742, 5.5], [-4.424, -1.742, 5.5], [-3.308, -10.71, 5.5], [2.337, -7.721, 5.5], [0.042, -6.853, 6.389], [-4.47, -6.853, 6.389], [1.174, -3.863, 6.389], [-3.338, -3.863, 6.389], [-7.851, -3.863, 6.389], [-2.206, -0.874, 6.389], [-1.09, -9.842, 6.389], [-5.603, -9.842, 6.389], [1.122, -8.97, 7.295], [-3.391, -8.97, 7.295], [2.254, -5.981, 7.295], [-2.259, -5.981, 7.295], [-6.772, -5.981, 7.295], [-1.127, -2.992, 7.295], [-5.639, -2.992, 7.295], [-10.152, -2.992, 7.295], [-1.127, -8.119, 8.276], [-5.64, -8.119, 8.276], [0.005, -5.129, 8.276], [-4.507, -5.129, 8.276], [1.138, -2.14, 8.276], [-3.375, -2.14, 8.276], [-2.259, -11.108, 8.276], [3.386, -8.119, 8.276], [1.132, -7.266, 9.281], [-3.38, -7.266, 9.281], [2.265, -4.276, 9.281], [-2.248, -4.276, 9.281], [-6.761, -4.276, 9.281], [-1.116, -1.287, 9.281], [0.0, -10.255, 9.281], [-4.513, -10.255, 9.281], [-1.135, -6.403, 10.265], [-5.646, -6.398, 10.281], [0.005, -3.415, 10.283], [-4.51, -3.421, 10.3], [-9.025, -3.424, 10.285], [2.243, -9.405, 10.277], [-2.267, -9.398, 10.266], [3.373, -6.406, 10.268], [0.002, -8.542, 11.227], [-4.528, -8.554, 11.214], [1.119, -5.563, 11.241], [-3.377, -5.548, 11.26], [-7.886, -5.558, 11.262], [-2.239, -2.559, 11.26], [-6.762, -2.569, 11.228], [4.501, -8.558, 11.205], [-2.302, -7.698, 12.154], [-6.811, -7.694, 12.174], [-1.143, -4.69, 12.18], [-5.658, -4.676, 12.221], [-0.014, -1.684, 12.198], [-4.534, -1.707, 12.207], [-3.431, -10.668, 12.176], [2.207, -7.684, 12.168], [-0.119, -6.819, 13.041], [-4.614, -6.842, 13.03], [1.068, -3.838, 13.07], [-3.41, -3.804, 13.106], [-7.969, -3.811, 13.068], [-2.314, -0.798, 13.088], [-1.195, -9.789, 13.005], [-5.743, -9.834, 13.001], [-6.827, -8.238, 15.213], [-9.125, -10.704, 15.417], [-13.187, -11.503, 14.919], [-8.558, -5.439, 15.58], [-11.376, -7.574, 15.171], [-14.616, -8.357, 15.402], [-4.739, -11.693, 14.945], [-13.223, -4.774, 15.667], [-16.309, -5.609, 15.014], [-4.412, -8.997, 17.868], [-6.942, -11.106, 17.854], [-9.927, -12.95, 18.072], [-6.288, -6.066, 17.932], [-8.995, -8.202, 17.97], [-11.717, -10.028, 17.524], [-8.143, -2.894, 17.772], [-10.774, -5.12, 17.956], [-13.553, -7.069, 18.236], [-6.66, -8.548, 20.543], [-9.42, -10.541, 20.543], [-12.18, -12.534, 20.543], [-8.536, -5.559, 20.543], [-11.296, -7.552, 20.543], [-14.056, -9.545, 20.543], [-4.783, -11.538, 20.543], [-13.172, -4.562, 20.543], [-15.933, -6.555, 20.543], [-4.341, -9.046, 23.02], [-7.102, -11.04, 23.02], [-9.862, -13.032, 23.02], [-6.217, -6.057, 23.02], [-8.978, -8.05, 23.02], [-11.738, -10.043, 23.02], [-8.093, -3.068, 23.02], [-10.854, -5.06, 23.02], [-13.614, -7.054, 23.02]]}, "work_of_adhesion_is_capped": "The calculated work to part is larger than the metal's own work of cohesion, so the work of adhesion is the latter. The work to part is the interface's, and a margin of under about 0.1 J/m² doesn't settle which would break first.", "notes_on_the_results": {"warnings": ["The first layer's atoms have moved sideways against one another by 0.6 Å in rms, so that layer has turned or rearranged under the rest of the film, and the results are for that structure. In PET-MAD this placing takes 1.10 J/m² to part, against a median of 1.10 for all 16."]}, "run_times": ["search of a film's placings with PET-MAD (108 atoms): 96 s on 16 vCPUs (AMD EPYC).", "r²SCAN+rVV10 relaxation of a slab, 5 runs (36 to 108 atoms): 39 to 308 s each on 16 vCPUs (AMD EPYC)."]}